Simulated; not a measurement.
{"material": "amorphous Si₆₆B₃₄ oxide", "nominal_atomic_percent": {"B": 12.01, "O": 64.66, "Si": 23.32}, "how_its_cells_were_made": "The learned potential PET-MAD-S 1.6 cooled 6 melts of about 100 atoms (starting temperature 4200 to 4500 K) at 120 K/ps, with its pressure corrected to DFT's, to 45% of their starting temperature, and then to 300 K in a few ps. VASP, in r²SCAN+rVV10 without spin, then relaxed each glass's atoms and volume at 0 K. Springs kept the hot anions from pairing. So fast a quench leaves more disorder than a real glass has, and the composition may really crystallise or unmix.", "cell": "Number 3 of 6. One cell's values scatter about the glass's.", "atoms_in_the_cell": {"B": 12, "O": 66, "Si": 24}, "structure": {"method": "A learned potential's quench, last relaxed in r²SCAN+rVV10 by our DFT code.", "cubic_cell_side_angstrom": 11.545, "positions_angstrom": {"B": [[0.79, 6.95, 10.55], [6.63, 6.04, 6.32], [8.59, 7.63, 6.03], [4.05, 3.37, 5.19], [9.08, 4.72, 9.52], [2.26, 4.25, 4.05], [6.8, 4.63, 8.38], [8.86, 4.17, 0.24], [4.89, 5.79, 4.57], [4.67, 3.73, 9.32], [1.27, 6.45, 4.77], [11.16, 2.67, 6.6]], "O": [[6.37, 2.65, 0.7], [11.03, 3.51, 3.12], [2.1, 7.54, 4.94], [2.0, 3.8, 0.17], [1.36, 3.76, 9.16], [3.82, 4.56, 9.99], [1.79, 6.08, 10.26], [7.84, 6.6, 6.47], [7.28, 1.06, 10.2], [0.76, 8.14, 9.89], [8.94, 4.47, 1.56], [1.66, 1.95, 2.09], [6.02, 4.01, 9.3], [11.37, 1.09, 0.51], [11.39, 6.58, 11.49], [8.78, 5.12, 10.82], [2.82, 3.13, 4.66], [5.53, 0.66, 7.68], [11.14, 2.1, 7.87], [9.29, 8.12, 0.19], [4.12, 6.5, 3.66], [2.9, 0.82, 7.39], [11.47, 4.03, 6.78], [9.78, 0.51, 9.92], [10.39, 10.62, 5.92], [8.02, 0.73, 1.16], [2.26, 4.4, 2.7], [1.82, 5.21, 4.88], [8.16, 4.69, 8.52], [8.94, 2.55, 3.62], [5.83, 1.96, 3.33], [6.18, 5.14, 7.25], [9.16, 7.71, 4.79], [5.83, 6.46, 5.29], [7.04, 11.15, 3.36], [10.91, 2.03, 5.45], [8.83, 2.86, 11.37], [7.37, 9.76, 1.13], [1.39, 10.92, 1.91], [0.03, 8.63, 6.37], [4.78, 4.44, 4.74], [8.88, 8.58, 6.97], [4.0, 2.7, 1.54], [1.72, 10.11, 8.32], [9.87, 10.53, 0.5], [10.1, 6.98, 2.35], [4.16, 2.61, 8.76], [1.53, 10.81, 5.74], [9.21, 5.23, 4.02], [0.47, 10.69, 10.49], [0.29, 9.51, 3.8], [10.63, 9.69, 8.56], [4.57, 2.57, 6.16], [7.1, 0.95, 5.6], [11.5, 6.58, 4.5], [2.58, 8.63, 2.67], [3.77, 9.98, 6.76], [10.38, 4.4, 9.27], [0.25, 8.65, 1.34], [8.09, 10.04, 10.18], [4.83, 11.49, 4.75], [11.09, 0.82, 3.15], [5.48, 0.3, 1.38], [8.03, 11.43, 7.93], [4.46, 8.9, 4.54], [6.32, 10.07, 6.3]], "Si": [[5.37, 1.91, 1.75], [3.34, 7.91, 3.93], [10.26, 9.4, 7.02], [8.62, 9.58, 0.1], [0.54, 9.62, 9.3], [2.45, 10.84, 7.09], [11.5, 3.64, 8.4], [8.29, 11.52, 9.52], [10.76, 11.5, 11.1], [10.53, 2.13, 3.9], [4.28, 1.66, 7.47], [2.23, 4.53, 10.3], [10.63, 7.59, 0.97], [0.6, 0.78, 1.91], [4.85, 10.07, 5.57], [6.96, 11.19, 1.75], [6.79, 11.54, 6.9], [10.01, 6.64, 3.92], [2.48, 3.23, 1.6], [0.25, 9.91, 5.34], [6.22, 0.68, 4.27], [1.16, 9.41, 2.44], [7.61, 1.84, 0.05], [9.45, 4.0, 3.01]]}}, "density": {"method": "The volume that VASP's r²SCAN+rVV10 gave after the learned potential's quench.", "known_error": "It was 4% from the measured density (root mean square) in 45 oxide glasses and dense films.", "g_per_cm3": 2.01}, "thermal_conductivity": {"method": "Calculated by the harmonic theory of Allen and Feldman, in r²SCAN+rVV10 without spin, by our plane-wave PAW DFT code. That relaxed the cell's atoms again at its volume, to 0.003 eV/Å, and found its force constants by perturbation theory, at 500 eV and Γ. They were interpolated to 4×4×4 wavevectors, with the long-ranged forces of the Born charges. A mode's diffusivity sums its couplings to the others by the heat flux, and we gave that sum's delta function a Gaussian's standard deviation of 1.7 meV, which is four spacings of the lower half of the modes. The modes have Bose–Einstein statistics, and the structure is frozen at every temperature. Anharmonicity, the long free paths of sound waves, any electrons' heat and a film's interfaces are left out.", "known_error": "It usually reads low, and it failed its check on films. For about 55 bulk oxide glasses at room temperature, it gave a median 0.8 of the measured value, and 0.65 to 1.1 for eight in ten. About a quarter of those were measured as diffusivities, which we multiplied by our own heat capacities. For 19 oxide and nitride films the median was 0.8 too, but that range was 0.5 to 1.6, and it predicted the changes between one laboratory's films no better than assuming none. In–Zn and In–Ga–Zn oxides read 0.45 to 0.75, and no oxide of Hf or Zr could be checked. Other temperatures are nearly unchecked, and the cold values can be much lower still, as Si₃N₄'s was at 100 K.", "at_300_k_w_per_m_k": 0.699, "along_x_y_and_z_at_300_k_w_per_m_k": [0.65, 0.621, 0.826], "by_temperature_w_per_m_k": {"100 K": 0.348, "150 K": 0.476, "200 K": 0.57, "250 K": 0.642, "300 K": 0.699, "400 K": 0.78, "500 K": 0.834, "600 K": 0.871}}, "dielectric_response": {"method": "Perturbation theory in r²SCAN+rVV10 by our DFT code, on a shifted 2×2×2 mesh, with the ions' part from the harmonic modes at Γ. One soft mode can dominate that part in a cell.", "known_error": "These weren't themselves checked against measurements. In 356 oxide cells both constants were a median 2% above those of a method in VASP, whose static constant erred by about 25% against measured oxides. That one was 1.6 to 1.8 times too high for five of nine films with much La or Zr, and only 0.4 to 0.6 of the four highest measured constants, those of Nb₂O₅, SrTa₂O₆, LaLuO₃ and a bismuth borate.", "electronic_dielectric_constant": 2.07, "static_dielectric_constant": 3.4, "mean_born_charges_e": {"B": 2.25, "O": -1.54, "Si": 3.1}}, "run_times": ["r²SCAN+rVV10 relaxation, perturbation theory with a field and Allen–Feldman sums in our DFT code (102 atoms): 811 s on 16 vCPUs (AMD EPYC)."]}